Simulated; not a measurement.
{"material": "amorphous SiO₂/largely crystalline HfO₂ with an oxide layer of 75% Ga and 25% La", "family": "dipole layers between amorphous silica and largely crystalline hafnia", "design": {"dopant": "Ga", "codopant": "La", "share": 25}, "added_cations_1e14_per_cm2": {"Ga": 5.44, "La": 1.81}, "method": "Learned potentials made this structure. NEP89 quenched the two films, and PET-MAD relaxed them, and then, with every mass set to 25 u, melted the middle of the stack at 5000 K, held it at 3200 K for 4.5 ps, cooled it to 1400 K in 9 ps and then to 100 K, and relaxed it. r²SCAN at 500 eV (PAW, Γ point, dipole correction) then relaxed it for up to 12 steps, towards 0.12 eV/Å. Atoms tagged 0 stayed where the potentials put them, and those tagged 2 moved as one body. The undoped stacks' and crystalline oxides' values were calculated beforehand in the DFT code, with the same PAW files. A threshold shift is the vacuum step of a blank, which is the same stack with a layer of HfO₂, less this stack's.", "check_against_measurements": "This method missed its check: for six elements, differences between mean shifts were 0.32 V off, where 0.25 was allowed and predicting no change gives 0.44. That supports a large change's direction, and not its size. The other quantities are unchecked. No measured shift was compared for Ga.", "limits": "There is no silicon channel, gate metal or fixed charge, and the layer was put at the interface by hand. The potentials have no explicit long-range electrostatics. PET-MAD's energies favour large dipoles more than r²SCAN's do, so it probably exaggerates differences between layers. The slab's free faces can set its gap. The melt's height is fixed by an assumed volume for each oxide, which the added thickness mostly repeats.", "note": "This is one small glass. Its step scatters from glass to glass by 0.6 to 1.2 V, depending on the layer, so only the mean of many is a prediction. A state's shares are as the DFT code divides it among the atoms, and another division would give other shares.", "zero_of_the_shifts": "The blank only adds HfO₂ to HfO₂, which should shift nothing, yet its vacuum step lies 0.26 ± 0.05 V from that of the stack with no layer, for an unknown cause. So the zero of these shifts is unsure by about that much, and those from the blank were mostly more negative than the measured ones. This layer's mean shift is negative from the blank and positive from the stack with no layer, so the calculation doesn't show which way it moves a threshold.", "threshold_shift_of_all_cells_V": {"mean": -0.151, "standard_error": 0.07, "cells": 128, "mean_from_the_stack_with_no_layer": 0.114}, "r2SCAN": {"vacuum_step_hafnia_less_silica_eV": -1.804, "slab_gap_eV": 3.716, "highest_filled_state_shares": {"O": 0.94, "Si": 0.01, "Hf": 0.01, "La": 0.0, "Ga": 0.04}, "lowest_empty_state_shares": {"O": 0.41, "Si": 0.0, "Hf": 0.5, "La": 0.0, "Ga": 0.09}, "threshold_shift_V": 0.853, "largest_force_left_eV_per_angstrom": 0.105, "dopants": {"Ga": {"effective_coordination_number": 4.23, "oxygen_bond_angstrom": 1.882, "share_of_its_oxygens_on_Si": 0.3, "share_of_its_oxygens_on_Hf": 0.7}, "La": {"effective_coordination_number": 6.19, "oxygen_bond_angstrom": 2.484, "share_of_its_oxygens_on_Si": 0.4, "share_of_its_oxygens_on_Hf": 0.6}}, "Si_O_Si_bridges": 43, "oxygens_on_one_Si": 10, "O_O_bonds": 0}, "structure_from_the_learned_potentials": {"cell_angstrom": [10.5, 10.5, 29.0], "elements": "O O O O Si O O Si O O O Si O O Si O O Si O O O O O O O O O O Si O Si O Si O O Si O Si O O O O Si O Si O O Si O O Si Si Si O O Si O O O O O Si Si O Si Si O Si Si Si O O O O O O O O O O Hf Hf Hf Hf Hf O Hf O O Hf Hf O O O O O O O O Hf O O O Hf Hf O Hf O O Hf Hf O Hf O O Hf O O O O O O Hf O O Hf Hf Hf O O Hf Hf Hf O Hf O O O O O O O O O O La O Ga Ga Ga O Ga O O O O O O La O O Ga Ga O", "tags": "01000010101100001000110010110110011101110110101010101000111111100011011021212121222121112212122222112212122111122221211112211211211122221111122111111111111111111111", "positions_angstrom": [[1.927, 1.31, 7.773], [0.226, 9.085, 15.284], [3.949, 4.829, 6.002], [0.362, 1.265, 5.652], [1.901, 1.433, 6.14], [4.692, 8.739, 5.517], [5.933, 6.944, 11.76], [2.369, 4.428, 6.132], [10.015, 3.346, 11.936], [0.579, 6.617, 7.575], [8.235, 5.873, 12.301], [2.142, 7.561, 12.821], [9.398, 4.539, 7.353], [5.057, 4.369, 8.202], [8.849, 8.543, 6.197], [2.846, 0.21, 5.625], [9.996, 1.424, 13.923], [0.757, 1.27, 8.889], [10.086, 7.746, 5.476], [2.122, 8.178, 5.996], [2.818, 3.325, 16.583], [3.477, 4.752, 13.857], [7.41, 8.107, 5.564], [7.438, 3.297, 8.578], [5.412, 2.514, 9.949], [5.612, 6.641, 6.811], [4.72, 8.024, 9.759], [1.221, 8.601, 11.978], [5.364, 5.053, 6.771], [8.541, 7.547, 14.44], [2.017, 4.727, 13.218], [6.166, 9.104, 7.636], [8.04, 3.655, 7.101], [1.91, 4.271, 11.638], [0.126, 4.949, 9.709], [8.703, 8.118, 9.35], [9.86, 1.13, 8.085], [10.185, 2.969, 13.538], [1.05, 3.696, 14.043], [0.86, 2.521, 9.862], [2.357, 2.89, 5.578], [7.867, 9.427, 9.851], [7.176, 6.108, 11.121], [6.804, 4.389, 6.29], [0.598, 3.801, 10.797], [1.598, 4.3, 7.587], [4.59, 9.162, 12.295], [5.981, 8.136, 6.328], [7.183, 0.929, 11.352], [1.528, 5.65, 5.377], [5.622, 1.158, 10.747], [9.491, 1.085, 6.497], [6.095, 3.796, 9.318], [8.904, 10.156, 6.046], [3.611, 9.394, 7.823], [0.962, 7.053, 6.058], [1.341, 6.229, 13.303], [10.157, 8.214, 10.038], [7.89, 6.82, 9.836], [1.061, 10.432, 9.811], [6.487, 4.797, 10.488], [8.09, 10.058, 11.314], [4.639, 7.818, 11.375], [8.875, 8.168, 7.771], [4.966, 9.235, 8.714], [0.256, 5.11, 8.091], [3.289, 7.022, 11.79], [7.602, 8.844, 14.038], [3.306, 9.262, 6.224], [0.368, 9.419, 10.872], [5.213, 0.009, 9.698], [8.444, 2.309, 6.277], [2.443, 6.66, 23.561], [3.914, 0.581, 17.579], [2.439, 1.411, 23.564], [0.548, 0.139, 18.005], [5.941, 9.1, 23.62], [9.403, 0.576, 19.931], [4.188, 1.45, 21.61], [8.083, 8.182, 17.164], [9.442, 5.289, 22.09], [4.191, 2.704, 23.194], [0.692, 7.952, 23.191], [7.962, 5.385, 14.2], [7.69, 7.953, 23.191], [5.846, 7.721, 18.764], [0.739, 6.976, 19.373], [7.834, 0.41, 17.87], [7.69, 1.453, 21.609], [0.691, 2.702, 23.192], [0.845, 1.455, 19.452], [2.442, 9.101, 23.623], [6.206, 8.188, 14.626], [0.693, 4.174, 21.804], [0.687, 1.452, 21.608], [2.442, 3.852, 23.621], [9.44, 6.657, 23.562], [7.688, 6.702, 21.607], [5.6, 2.649, 19.032], [3.625, 1.638, 15.955], [5.939, 6.659, 23.562], [9.441, 3.848, 23.615], [9.258, 8.245, 19.731], [2.444, 0.039, 22.095], [9.314, 9.647, 18.247], [5.941, 1.41, 23.564], [5.941, 5.289, 22.091], [4.458, 0.164, 14.56], [0.296, 3.15, 18.404], [7.649, 6.98, 19.51], [4.17, 1.212, 19.463], [7.691, 9.426, 21.804], [5.941, 0.039, 22.094], [9.442, 9.097, 23.615], [5.942, 3.851, 23.618], [7.464, 1.533, 19.384], [4.189, 6.7, 21.605], [6.214, 5.658, 15.48], [5.92, 0.266, 19.997], [2.434, 0.198, 20.008], [9.386, 5.641, 19.698], [4.191, 4.174, 21.804], [4.191, 7.951, 23.192], [4.312, 5.196, 18.156], [9.307, 5.693, 16.069], [7.692, 2.704, 23.192], [6.256, 7.319, 16.66], [9.427, 4.643, 17.879], [4.191, 9.424, 21.805], [6.036, 5.526, 20.073], [2.336, 4.193, 18.228], [4.153, 6.72, 19.476], [9.443, 0.039, 22.092], [0.695, 9.425, 21.805], [2.442, 5.288, 22.091], [7.691, 4.175, 21.803], [7.978, 3.341, 18.537], [7.335, 5.717, 17.897], [7.774, 10.286, 14.674], [0.167, 8.007, 17.633], [6.518, 4.148, 13.447], [9.442, 1.407, 23.564], [0.69, 6.7, 21.607], [2.398, 5.531, 19.989], [9.668, 10.301, 11.581], [6.979, 1.804, 13.945], [2.639, 2.643, 19.437], [3.618, 0.214, 12.825], [0.76, 0.122, 14.265], [6.14, 4.349, 18.591], [0.851, 5.576, 17.928], [4.481, 8.803, 14.621], [1.874, 0.487, 12.823], [7.573, 9.007, 12.421], [8.879, 3.598, 14.302], [5.263, 2.711, 15.317], [2.559, 7.874, 19.011], [4.828, 1.388, 12.128], [2.16, 9.165, 16.869], [2.775, 8.271, 14.154], [1.958, 0.656, 15.589], [5.085, 4.401, 14.551], [9.664, 7.612, 15.973], [4.431, 8.132, 16.413]]}, "structure_after_r2SCAN": {"cell_angstrom": [10.5, 10.5, 29.0], "elements": "O O O O Si O O Si O O O Si O O Si O O Si O O O O O O O O O O Si O Si O Si O O Si O Si O O O O Si O Si O O Si O O Si Si Si O O Si O O O O O Si Si O Si Si O Si Si Si O O O O O O O O O O Hf Hf Hf Hf Hf O Hf O O Hf Hf O O O O O O O O Hf O O O Hf Hf O Hf O O Hf Hf O Hf O O Hf O O O O O O Hf O O Hf Hf Hf O O Hf Hf Hf O Hf O O O O O O O O O O La O Ga Ga Ga O Ga O O O O O O La O O Ga Ga O", "tags": "01000010101100001000110010110110011101110110101010101000111111100011011021212121222121112212122222112212122111122221211112211211211122221111122111111111111111111111", "positions_angstrom": [[1.927, 1.31, 7.773], [-0.032, 9.284, 15.091], [3.949, 4.829, 6.002], [0.362, 1.265, 5.652], [1.901, 1.433, 6.14], [4.692, 8.739, 5.517], [5.775, 6.947, 11.798], [2.369, 4.428, 6.132], [9.893, 3.487, 11.862], [0.579, 6.617, 7.575], [8.154, 6.005, 12.218], [1.965, 7.578, 12.761], [9.398, 4.539, 7.353], [5.057, 4.369, 8.202], [8.849, 8.543, 6.197], [2.846, 0.21, 5.625], [9.724, 1.584, 13.781], [0.757, 1.27, 8.889], [10.086, 7.746, 5.476], [2.122, 8.178, 5.996], [2.562, 3.58, 16.462], [3.335, 4.864, 13.779], [7.41, 8.107, 5.564], [7.438, 3.297, 8.578], [5.34, 2.554, 9.913], [5.612, 6.641, 6.811], [4.686, 8.043, 9.768], [1.075, 8.655, 11.965], [5.364, 5.053, 6.771], [8.294, 7.735, 14.291], [1.89, 4.77, 13.137], [6.166, 9.104, 7.636], [8.04, 3.655, 7.101], [1.865, 4.264, 11.58], [0.095, 4.983, 9.692], [8.588, 8.196, 9.326], [9.86, 1.13, 8.085], [10.02, 3.125, 13.46], [0.947, 3.719, 13.965], [0.809, 2.52, 9.865], [2.357, 2.89, 5.578], [7.829, 9.579, 9.742], [7.04, 6.192, 11.083], [6.804, 4.389, 6.29], [0.538, 3.826, 10.756], [1.598, 4.3, 7.587], [4.375, 9.2, 12.285], [5.981, 8.136, 6.328], [7.124, 1.06, 11.285], [1.528, 5.65, 5.377], [5.552, 1.205, 10.704], [9.491, 1.085, 6.497], [6.091, 3.81, 9.308], [8.904, 10.156, 6.046], [3.611, 9.394, 7.823], [0.962, 7.053, 6.058], [1.153, 6.238, 13.189], [10.012, 8.234, 10.072], [7.664, 6.968, 9.793], [1.006, 10.414, 9.785], [6.452, 4.825, 10.476], [7.994, 10.174, 11.226], [4.499, 7.844, 11.373], [8.875, 8.168, 7.771], [4.966, 9.235, 8.714], [0.256, 5.11, 8.091], [3.126, 7.061, 11.73], [7.347, 9.007, 13.884], [3.306, 9.262, 6.224], [0.25, 9.456, 10.847], [5.177, 0.026, 9.684], [8.444, 2.309, 6.277], [2.047, 7.042, 23.379], [3.542, 0.862, 17.415], [2.043, 1.793, 23.382], [0.184, 0.455, 17.822], [5.545, 9.482, 23.438], [9.016, 0.917, 19.743], [3.792, 1.832, 21.428], [7.765, 8.473, 16.992], [9.046, 5.671, 21.908], [3.795, 3.086, 23.012], [0.296, 8.334, 23.01], [7.797, 5.578, 14.104], [7.294, 8.335, 23.009], [5.521, 8.065, 18.64], [0.399, 7.301, 19.204], [7.465, 0.731, 17.677], [7.294, 1.835, 21.427], [0.295, 3.084, 23.01], [0.462, 1.778, 19.262], [2.046, 9.483, 23.441], [5.959, 8.41, 14.528], [0.297, 4.556, 21.622], [0.291, 1.834, 21.426], [2.046, 4.234, 23.439], [9.044, 7.039, 23.38], [7.292, 7.085, 21.425], [5.214, 2.986, 18.836], [3.31, 1.887, 15.767], [5.543, 7.042, 23.38], [9.045, 4.23, 23.433], [8.886, 8.609, 19.569], [2.048, 0.421, 21.913], [8.954, 9.973, 18.057], [5.545, 1.793, 23.382], [5.545, 5.671, 21.909], [4.104, 0.29, 14.483], [-0.055, 3.454, 18.198], [7.308, 7.33, 19.351], [3.777, 1.563, 19.271], [7.295, 9.808, 21.622], [5.545, 0.422, 21.912], [9.046, 9.479, 23.433], [5.546, 4.233, 23.436], [7.081, 1.847, 19.193], [3.793, 7.083, 21.423], [5.984, 5.875, 15.344], [5.525, 0.628, 19.822], [2.046, 0.552, 19.833], [9.03, 5.983, 19.541], [3.795, 4.556, 21.622], [3.795, 8.333, 23.01], [3.959, 5.547, 17.971], [9.015, 5.961, 15.958], [7.296, 3.086, 23.01], [5.958, 7.552, 16.52], [9.087, 4.933, 17.746], [3.795, 9.806, 21.623], [5.643, 5.854, 19.9], [2.002, 4.513, 18.042], [3.803, 7.079, 19.286], [9.047, 0.421, 21.91], [0.299, 9.807, 21.623], [2.046, 5.671, 21.909], [7.295, 4.558, 21.621], [7.608, 3.652, 18.387], [6.985, 6.029, 17.759], [7.578, 10.446, 14.494], [-0.176, 8.315, 17.478], [6.385, 4.304, 13.374], [9.046, 1.789, 23.382], [0.294, 7.082, 21.425], [2.042, 5.881, 19.811], [9.565, 10.358, 11.558], [6.862, 1.994, 13.862], [2.253, 2.991, 19.281], [3.415, 0.324, 12.704], [0.506, 0.291, 14.057], [5.772, 4.679, 18.423], [0.505, 5.886, 17.773], [4.204, 8.937, 14.497], [1.671, 0.608, 12.644], [7.34, 9.122, 12.263], [8.774, 3.827, 14.246], [5.051, 2.851, 15.203], [2.199, 8.224, 18.854], [4.746, 1.401, 12.08], [1.858, 9.438, 16.683], [2.533, 8.278, 14.115], [1.627, 0.922, 15.409], [4.941, 4.557, 14.472], [9.373, 7.885, 15.836], [4.129, 8.329, 16.316]]}, "run_times": ["melt and quench of 2 cells with the learned potential PET-MAD, 64 runs (164 atoms): 2,254 to 5,695 s each on 4 vCPUs (AMD EPYC, Intel Xeon).", "r²SCAN relaxation, 128 runs (164 atoms): 129 to 1,368 s each on 16 vCPUs (AMD EPYC, Intel Xeon).", "HSE06 single point, 4 runs (164 atoms): 398 to 776 s each on 16 vCPUs (AMD EPYC)."]}